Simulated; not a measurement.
{"formula": "Ti2Pd9Sn", "space_group": "P4/mmm", "property": "optical response and colour of a metal", "method": {"name": "r²SCAN", "program": "dft", "known_error": "In our tests on 21 metals, its reflectance near 633 nm missed the measured one by 4 percentage points in the median, but by 19 to 28 in copper, TiN and AuAl₂, and in an earlier test by 38 in VN."}, "notes": ["The spectrum is that of independent particles, without local fields or spin–orbit coupling. The free electrons' damping isn't calculated, but taken as 0.1 eV. The transitions between bands are smeared by 0.1 eV, and their lifetimes, which would smooth peaks and dips, are left out.", "A reflectance is a flat surface's at normal incidence, and the colour is that of its mirror reflection in daylight. They and ε are means over polarisations. The film is free-standing and has that mean ε, and the sunlight is AM1.5G. The sphere is far smaller than the wavelength, and a value for a range is a mean over photon energy. The dip is the lowest clear local minimum from 390 to 750 nm, and its place is only rough.", "The lowest plasmon is taken as the first energy at which ε₁ rises through zero with an ε₂ under 2, or under 5 if that zero is sharp."], "values": {"unscreened_plasma_energy_of_free_electrons_eV": 2.12, "least_unscreened_plasma_energy_over_polarisations_eV": 1.59, "polarisation_of_plasmon_and_onset": "across c", "lowest_plasmon_eV": null, "interband_onset_eV": null, "reflectance_percent": {"450 nm": 61, "550 nm": 66, "633 nm": 66, "650 nm": 66}, "permittivity_at_633_nm": {"ε1": -1.6, "ε2": 43}, "dip_in_reflectance": {"wavelength_nm": 450, "reflectance_percent": 61}, "interband_ε2": {"0.5 eV": 15, "0.75 eV": 57, "1 eV": 41, "1.25 eV": 46, "1.5 eV": 50, "2 eV": 42, "3 eV": 21, "5 eV": 6.3}, "plasmonic_quality_−ε1/ε2_at_633_nm": 0.04, "colour_CIELAB": {"L*": 85, "a*": -1, "b*": 3, "C*": 3}, "sunlight_absorbed_by_an_opaque_piece_percent": 36, "daylight_through_a_10_nm_film_percent": 11, "width_of_hyperbolic_range_eV": 0.0, "absorption_of_a_small_sphere_in_water_um2_per_um3": {"400 to 700 nm": 9.3, "700 to 1350 nm": 2.3}, "mean_interband_ε2_from_800_to_2500_nm": 44}, "structure": {"cell": {"a": 3.928, "c": 11.798}, "sites": [["Ti", "2g", 0, 0, 0.3357], ["Pd", "1c", 0.5, 0.5, 0], ["Pd", "2e", 0, 0.5, 0.5], ["Pd", "2h", 0.5, 0.5, 0.3372], ["Pd", "4i", 0, 0.5, 0.1761], ["Sn", "1a", 0, 0, 0]], "relaxed_in": "r²SCAN", "starting_structure": "a calculated one from the Alexandria database"}, "ground_state": {"method": "r²SCAN", "program": "dft", "energy_above_hull_meV_per_atom": 0, "magnetic_order": "none"}, "notes_on_the_results": {"notes": ["The free electrons' plasma energy is 2.12 eV (2.3 across c and 1.6 along c). The plasmon is given for light polarised across c, where the crystal conducts best. That polarisation's ε₁ first rises through zero at 0.31 eV, but with an ε₂ of 35 that is too damped to count as a plasmon. That polarisation has no plasmon up to 24 eV.", "Up to 8 eV, the mean ε₂ of the transitions between bands has local peaks of 57 at 0.8 eV and 52 at 1.6 eV. For light polarised across c, the ε₂ of the transitions between bands is already over 1 at 0.3 eV, the lowest energy that is looked at, so no onset is given.", "The absorption of a small sphere of it in water has no strong, clear peak between 0.5 and 5 eV, but rises to 85 μm² per μm³ by 5 eV. The sphere's plasmon needs ε₁ near −3.5 and a small ε₂.", "From 1.89 eV to 1.94 eV, ε₁ is negative for one polarisation and positive for another. But to count as hyperbolic it has to be larger in size than ε₂ in both, and no such range is 0.05 eV wide. Within that stretch it comes nearest at 1.91 eV, where ε is 1.1 + 45i across c and −1.4 + 45i along c."]}, "run_times": {"this_property": ["r²SCAN single point with independent-particle optics (12 atoms, 324 k-points, 162-point k-mesh for the optics, 212 bands, k·p interpolation between the k-points): 2.7 min on 4 vCPUs (AMD EPYC)."]}}